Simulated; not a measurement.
{"formula": "NaTl2NbSe4", "space_group": "I-4", "property": "refractive index and optical absorption", "method": {"name": "r²SCAN+rVV10 by independent particles, moved to HSE06's gap, without excitons, local fields, phonons or spin–orbit coupling", "program": "dft", "known_error": "In our tests on 54 crystals with direct gaps over 1.2 eV, it missed the refractive index measured below the gap by 3% on average, while Abbe numbers were about a quarter too high, and absorption near the edge was often only half the measured."}, "notes": ["If p, d or f levels of Tl form a band edge, spin–orbit coupling mixes them, which can brighten a weak or forbidden transition, though not one that parity forbids.", "The onsets share the error of HSE06's gap. In our tests on 150 semiconductors to which it gave 1 to 4 eV, HSE06 missed the measured gap by 0.3 eV on average, and was up to about 1 eV too narrow in ionic ones.", "Coordinates of k are in the reciprocal axes of the conventional cell.", "The remaining notes are on the crystal's structure and ground state.", "The gap in r²SCAN+rVV10 is typically 20 to 30% too narrow, by our tests."], "caution": "Some of these results are doubtful; see the notes after them.", "structure": {"cell": {"a": 7.933, "c": 8.026}, "sites": [["Na", "2a", 0, 0, 0], ["Tl", "2b", 0, 0, 0.5], ["Tl", "2c", 0, 0.5, 0.25], ["Nb", "2d", 0, 0.5, 0.75], ["Se", "8g", 0.1611, 0.3113, 0.922]], "relaxed_in": "r²SCAN+rVV10", "starting_structure": "a calculated one from the Alexandria database"}, "values": {"refractive_index_at_long_wavelengths": 2.6, "electronic_permittivity": 6.77, "refractive_index_at_589_nm": 2.98, "refractive_index_at_589_nm_by_polarisation": {"across c": 3.0, "along c": 2.95}, "birefringence_at_long_wavelengths": 0.015, "birefringence_at_589_nm": 0.05, "abbe_number": null, "onset_of_direct_absorption_at_1_per_μm_eV": 2.51, "onset_above_band_gap_eV": 0.07, "onset_of_direct_absorption_at_10_per_μm_eV": 2.6, "direct_absorption_at_589_nm_per_μm": 0, "efficiency_of_an_ideal_solar_cell_0.5_μm_thick_by_direct_absorption_percent": 11.9}, "ground_state": {"method": "r²SCAN+rVV10", "program": "dft", "energy_above_hull_meV_per_atom": 77, "magnetic_order": "none"}, "notes_on_the_results": {"notes": ["Every transition is moved up by 0.45 eV, which makes the least direct gap 2.50 eV, as in HSE06. The band gap in HSE06 is 2.44 eV, and without phonons nothing is absorbed between the two.", "The transition across r²SCAN+rVV10's least direct gap, at the zone-boundary point k = (0.5, 0.5, 0), is weak: its Kane energy 2|p|²/m is 0.51 eV, as a mean over polarisations (0.77 across c and 0.00 along c). The first transition at that point whose mean Kane energy is 1 eV or more lies 0.56 eV higher.", "The polarisations' onsets lie close together: their spread, from where one reaches 1 per μm to where all do, is 0.07 eV.", "Up to 10 eV, the mean ε₂, smoothed by 0.1 eV, has peaks of 6.7 at 3.0 eV, 8.3 at 3.7 eV, 9.5 at 5.4 eV and 8.5 at 6.2 eV.", "The mean index rises by 0.7878 from 656 to 486 nm, for an Abbe number of 2.5, which doesn't count, since the crystal absorbs at or near those wavelengths.", "Sunlight (AM1.5G) offers 7.0 mA/cm² above the band gap of 2.44 eV, of which a film 500 nm thick on a mirror, with no reflection at its front, absorbs 6.1 by direct transitions. With only the radiative loss of a perfect absorber with that gap, a film's efficiency would be 11.9%.", "Spin–orbit coupling, which is left out, narrows the least direct gap by 0.07 eV, and may move the onsets by as much.", "The remaining notes are on the crystal's structure and ground state.", "The crystal's relaxation moved far from the starting structure."]}, "run_times": {"this_property": ["HSE06 single point with band energies (8 atoms, 32 k-points, bands at 1 k-point): 22 s on 16 vCPUs (Intel Xeon).", "r²SCAN+rVV10 single point with independent-particle optics (8 atoms, 4×4×4 k-mesh, 106 bands, k·p interpolation between the k-points): 71 s on 4 vCPUs (Intel Xeon).", "r²SCAN+rVV10 single point with independent-particle optics (8 atoms, 4×4×4 k-mesh, 1 k-point for the optics, 21 empty bands): 41 s on 4 vCPUs (Intel Xeon).", "Together these used 13 vCPU-minutes."]}}